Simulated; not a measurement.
{"formula": "RbH2SBr", "space_group": "Pmma", "property": "refractive index and optical absorption", "method": {"name": "r²SCAN+rVV10 by independent particles, moved to HSE06's gap, without excitons, local fields, phonons or spin–orbit coupling", "program": "dft", "known_error": "In our tests on 54 crystals with direct gaps over 1.2 eV, it missed the refractive index measured below the gap by 3% on average, while Abbe numbers were about a quarter too high, and absorption near the edge was often only half the measured."}, "notes": ["Local fields would lower the index and the absorption most for light polarised perpendicular to its layers. In our tests on four layered semiconductors, that index less the one within the layers was 0.2 to 0.6 too high, so a large birefringence may be half the real one, and a small one many times too small or of the wrong sign.", "The remaining notes are on the crystal's structure and ground state.", "The gap in r²SCAN+rVV10 is typically 20 to 30% too narrow, by our tests."], "caution": "Some of these results are doubtful; see the notes after them.", "values": {"refractive_index_at_long_wavelengths": 1.62, "electronic_permittivity": 2.63, "refractive_index_at_589_nm": 1.65, "refractive_index_at_589_nm_by_polarisation": {"along a": 1.59, "along b": 1.67, "along c": 1.68}, "birefringence_at_long_wavelengths": 0.085, "birefringence_at_589_nm": 0.094, "abbe_number": 33, "onset_of_direct_absorption_at_1_per_μm_eV": 5.46, "onset_above_band_gap_eV": 0.12, "onset_of_direct_absorption_at_10_per_μm_eV": 6.27, "direct_absorption_at_589_nm_per_μm": 0, "efficiency_of_an_ideal_solar_cell_0.5_μm_thick_by_direct_absorption_percent": 0.0}, "structure": {"cell": {"a": 9.423, "b": 4.913, "c": 5.766}, "sites": [["Rb", "2a", 0, 0, 0], ["H", "4k", 0.25, 0.2008, 0.3922], ["S", "2e", 0.25, 0, 0.5543], ["Br", "2f", 0.25, 0.5, 0.0406]], "relaxed_in": "r²SCAN+rVV10", "starting_structure": "a calculated one, made by putting other elements into a structure from the Materials Project or the Crystallography Open Database and relaxing it with the learned potential PET-OMat"}, "ground_state": {"method": "r²SCAN+rVV10", "program": "dft", "energy_above_hull_meV_per_atom": 33, "magnetic_order": "none"}, "notes_on_the_results": {"notes": ["Every transition is moved up by 0.71 eV, which makes the least direct gap 5.34 eV, as in HSE06. That is also its band gap, to within 0.02 eV.", "The transition across r²SCAN+rVV10's least direct gap, at Γ, is forbidden or nearly so: its Kane energy 2|p|²/m is under 0.01 eV. The first transition at that point whose mean Kane energy is 1 eV or more lies 0.04 eV higher.", "Some polarisation reaches 1 per μm at 5.39 eV, and at 5.83 eV all of them do, a spread of 0.44 eV. By axis, it is first reached at 5.83 eV along a, 5.62 eV along b and 5.39 eV along c.", "Up to 12 eV, the mean ε₂, smoothed by 0.1 eV, has peaks of 4.7 at 6.8 eV, 3.2 at 8.9 eV, 2.6 at 10.3 eV and 2.7 at 11.7 eV.", "Spin–orbit coupling, which is left out, narrows the band gap by 0.07 eV, and may move the onsets by as much.", "The onsets share the error of HSE06's gap. In our tests on crystals other than halides to which it gave 4 to 6 eV, HSE06 missed 14 measured band gaps by 0.4 eV on average, nearly always too narrow, and 28 edges of absorption by as much, either way.", "The remaining notes are on the crystal's structure and ground state.", "The crystal's relaxation moved far from the starting structure."]}, "run_times": {"this_property": ["HSE06 single point with band energies (10 atoms, 24 k-points, bands at 5 k-points): 15 s on 16 vCPUs (Intel Xeon).", "r²SCAN+rVV10 single point with independent-particle optics (10 atoms, 72 k-points, 36-point k-mesh for the optics, 73 bands, k·p interpolation between the k-points): 43 s on 4 vCPUs (Intel Xeon).", "r²SCAN+rVV10 single point with independent-particle optics (10 atoms, 72 k-points, 1 k-point for the optics, 28 empty bands): 35 s on 4 vCPUs (Intel Xeon).", "Together these used 9.2 vCPU-minutes."]}}